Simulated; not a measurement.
{"material": "AlN with Lu on 33.3% of the cation sites, as a (0001) film at -3% biaxial strain", "series": ["AlN with 16 X on cation sites, in a cell of 48 formula units, as a film at -3% strain: the element X changes", "AlN with n Lu on cation sites, in a cell of 48 formula units, as a film at -3% strain: the number n changes", "AlN with 16 Lu on cation sites, in a cell of 48 formula units, as a film: the strain changes"], "method": "Plane-wave PAW DFT in our DFT code, with static nuclei, in a neutral periodic cell of 48 formula units, Al32Lu16N48. Structures were searched with the learned potential PET-MAD, which also proposed the steps, and relaxed on r²SCAN+rVV10's forces at the k-point (¼, ¼, ¼). Values in r²SCAN, PBEsol and LDA are each relaxed again in that functional, on its own lattice, and HSE06's are single points on the r²SCAN+rVV10 structures. Energies, gaps and charges are taken on four k-points that include Γ, after a search for lower electronic states, which also tries spin in the main method, and in the others if the gap is narrow. A gap is between the last filled and the first empty level there, a defect's included. The smooth cutoff is centred at 570 eV, or 510 eV in HSE06. The film is a bulk cell with no surfaces, whose plane is held at this strain from the same composition's stress-free wurtzite phase (positive is tensile). Its height is free. The cations are in one fixed quasi-random arrangement. Coordinations are Hoppe's effective ones, with their weighted bond lengths. The layered structure is the wurtzite's own cell, relaxed with each column's mean buckling held at zero, so it needn't be a minimum. Two cells' levels are lined up by the mean electrostatic potential at their N atoms. There is no vibrational, surface or interface energy.", "known_errors": ["The checks against measurements give mean differences, for r²SCAN+rVV10 unless another method is named. Our marks were set beforehand. A value's is in brackets, and changes between compositions or stresses have to be within 50% of their size, with 80% going the right way.", "The lattice constant a, against AlScN and GaScN films: 0.8% off on 13 values (mark 1%); the changes are 31% off; 9 of 9 go the right way. This met our marks.", "The ratio c/a, against AlScN, AlBN, GaScN and ZnMgO films: 0.9% off on 20 values (mark 1.5%); the changes are 33% off; 12 of 12 go the right way. This met our marks.", "The HSE06 gap, against AlScN, AlBN, AlYN and ZnMgO films: 12% off on 13 values (mark 10%); the changes are 39% off; 7 of 8 go the right way. This missed our marks.", "The dopant's share past which rock salt is lower than wurtzite, against where it first appears in films: 33% off on 4 values (mark 25%). This missed our marks. It's 49% against 35 to 40% in AlScN, 37% against 58% in ZnMgO, and 19% against 30% in AlCrN.", "Other dopants weren't checked, nor the effects of vacancies or strain.", "VASP's r²SCAN+rVV10 differs by 1% on 7 energies (of 339 meV per formula unit on average).", "In undoped crystals, on 33 energies (of 350 meV per formula unit on average), the differences from the RPA are 3% for r²SCAN+rVV10, 5% for r²SCAN, 9% for PBEsol, 6% for LDA and 4% for HSE06.", "A doped cell's stress-free phases are searched twice, the second time harder. So a lower form may remain.", "Another quasi-random arrangement of the dopants changed 36 energies between phases by 5% on average, and 27 meV per formula unit at most."], "energy_over_the_wurtzite_phase_meV_per_formula_unit": {"layered hexagonal (held flat)": {"r²SCAN+rVV10": 531.3, "r²SCAN": 526.4, "PBEsol": 494.8, "LDA": 507.9, "HSE06": 531.8, "methods_agree_on_the_sign": "yes"}}, "lowest_of_these": {"r²SCAN+rVV10": "wurtzite", "r²SCAN": "wurtzite", "PBEsol": "wurtzite", "LDA": "wurtzite", "HSE06": "wurtzite"}, "changes": {"from": "AlN with Lu on 33.3% of the cation sites, as a (0001) film at 0% biaxial strain", "the layered hexagonal (held flat) phase's energy over the wurtzite phase's, in meV per formula unit": {"r²SCAN+rVV10": 213.5, "r²SCAN": 202.0, "PBEsol": 214.8, "LDA": 224.6, "HSE06": 199.3, "methods_agree_on_the_sign": "yes"}, "the wurtzite phase's gap, in eV": {"r²SCAN+rVV10": 0.15, "r²SCAN": 0.15, "PBEsol": 0.15, "LDA": 0.17, "HSE06": 0.16, "methods_agree_on_the_sign": "yes"}, "the wurtzite phase's last filled and first empty levels, in eV": {"HSE06": [-0.08, 0.08]}}, "phases": {"wurtzite": {"search": "PET-MAD relaxed 17 starts, of which 17 kept this phase, and r²SCAN+rVV10 refined 1.", "r²SCAN+rVV10": {"a_A": 3.212, "c_A": 5.272, "c_over_a": 1.641, "mean_u": 0.3787, "least_and_most_buckling_of_a_column_A": [0.4, 0.8], "volume_per_cation_site_A3": 23.55, "by_element": {"Al": {"coordination": 4.0, "bond_A": 1.896, "bader_charge_e": 2.49}, "Lu": {"coordination": 4.0, "bond_A": 2.142, "bader_charge_e": 1.9}, "N": {"coordination": 3.6, "bond_A": 1.939, "bader_charge_e": -2.29}}, "mean_stress_in_the_plane_GPa": -9.2}, "r²SCAN": {"a_A": 3.216, "c_A": 5.282}, "PBEsol": {"a_A": 3.218, "c_A": 5.27}, "LDA": {"a_A": 3.192, "c_A": 5.225}, "gap_eV": {"r²SCAN+rVV10": 3.69, "r²SCAN": 3.71, "PBEsol": 3.15, "LDA": 3.27, "HSE06": 4.45}}, "layered hexagonal (held flat)": {"r²SCAN+rVV10": {"a_A": 3.212, "c_A": 5.102, "c_over_a": 1.588, "mean_u": 0.5, "least_and_most_buckling_of_a_column_A": [0.0, 0.0], "volume_per_cation_site_A3": 22.79, "by_element": {"Al": {"coordination": 3.3, "bond_A": 1.802, "bader_charge_e": 2.49}, "Lu": {"coordination": 3.9, "bond_A": 2.105, "bader_charge_e": 1.91}, "N": {"coordination": 2.9, "bond_A": 1.844, "bader_charge_e": -2.3}}, "mean_stress_in_the_plane_GPa": -32.8}, "r²SCAN": {"a_A": 3.216, "c_A": 5.19}, "PBEsol": {"a_A": 3.218, "c_A": 4.959}, "LDA": {"a_A": 3.192, "c_A": 4.805}, "gap_eV": {"r²SCAN+rVV10": 2.6, "r²SCAN": 2.6, "PBEsol": 1.94, "LDA": 1.68, "HSE06": 3.34}, "last_filled_and_first_empty_levels'_shifts_from_the_wurtzite_phase_eV": {"HSE06": [0.72, -0.39]}}}, "r²SCAN+rVV10_structure_of_the_wurtzite_phase": {"cell_A": [[9.636, 0.0, 0.0], [0.0, 11.127, 0.0], [0.0, 0.0, 10.543]], "fractional_positions": {"Al": "0.9985 0.0125 0.9946; 0.1665 0.2431 0.9984; 0.9970 0.1585 0.2447; 0.9931 0.0104 0.5019; 0.1513 0.2550 0.5017; 0.9936 0.1697 0.7484; 0.1609 0.4129 0.7498; 0.9918 0.6732 0.2647; 0.1565 0.9281 0.2609; 0.9895 0.4969 0.5137; 0.9915 0.6681 0.7432; 0.1569 0.9202 0.7487; 0.3324 0.1700 0.2615; 0.5080 0.4080 0.2553; 0.5143 0.2505 0.4900; 0.3342 0.4926 0.0080; 0.5010 0.7462 0.9938; 0.5141 0.9228 0.2603; 0.5167 0.7509 0.5054; 0.5082 0.9109 0.7391; 0.8308 0.2455 0.9889; 0.6742 0.1600 0.2610; 0.6789 0.9973 0.5001; 0.8340 0.2484 0.5055; 0.6748 0.1614 0.7378; 0.8314 0.4129 0.7442; 0.6563 0.4992 0.9932; 0.8409 0.9217 0.2594; 0.6796 0.5017 0.5073; 0.8314 0.7521 0.5075; 0.6730 0.6690 0.7417; 0.8398 0.9216 0.7415", "Lu": "0.1575 0.4077 0.2475; 0.9925 0.4908 0.9840; 0.1446 0.7573 0.0117; 0.1609 0.7551 0.4939; 0.3354 0.9914 0.0139; 0.5075 0.2533 0.0133; 0.3420 0.0045 0.4837; 0.3296 0.1622 0.7415; 0.5095 0.4132 0.7467; 0.3415 0.6723 0.2342; 0.3381 0.4938 0.4931; 0.3345 0.6732 0.7634; 0.6690 0.9984 0.9978; 0.8278 0.4108 0.2544; 0.8212 0.7538 0.9932; 0.6672 0.6710 0.2552", "N": "0.9986 0.0006 0.1827; 0.1650 0.2249 0.1803; 0.9930 0.1701 0.4323; 0.1409 0.4149 0.4490; 0.9995 0.0089 0.6839; 0.1437 0.2564 0.6818; 0.9995 0.1743 0.9334; 0.1839 0.4030 0.9372; 0.9930 0.5225 0.1852; 0.1491 0.7642 0.2223; 0.9773 0.6545 0.4446; 0.1450 0.9367 0.4346; 0.9971 0.4995 0.7003; 0.1474 0.7584 0.7006; 0.9889 0.6645 0.9173; 0.1512 0.9321 0.9287; 0.3382 0.0011 0.2311; 0.5065 0.2408 0.2195; 0.3288 0.1980 0.4426; 0.5323 0.4119 0.4354; 0.3326 0.9759 0.6900; 0.5186 0.2357 0.6685; 0.3281 0.1676 0.9451; 0.4933 0.4282 0.9457; 0.3479 0.4806 0.1920; 0.5119 0.7808 0.1670; 0.3578 0.6784 0.4398; 0.5310 0.9062 0.4366; 0.3179 0.4941 0.6940; 0.5192 0.7528 0.6812; 0.3329 0.6601 0.9778; 0.5009 0.8967 0.9161; 0.6755 0.0018 0.2077; 0.8328 0.2313 0.1747; 0.6766 0.1615 0.4418; 0.8339 0.4115 0.4611; 0.6725 0.9978 0.6840; 0.8340 0.2485 0.6865; 0.6764 0.1703 0.9165; 0.8045 0.4043 0.9272; 0.6513 0.4936 0.1733; 0.8474 0.7643 0.1987; 0.6744 0.6643 0.4583; 0.8408 0.9165 0.4445; 0.6871 0.5103 0.6838; 0.8341 0.7565 0.6904; 0.6459 0.6551 0.9236; 0.8514 0.9299 0.9201"}}, "run_times": ["one phase's search with PET-MAD, and its r²SCAN+rVV10 relaxations in our DFT code (96 atoms): 219 s on 4 vCPUs (AMD EPYC).", "one phase's search with PET-MAD, and its r²SCAN+rVV10 relaxations in our DFT code (96 atoms): 222 s on 8 vCPUs (Intel Xeon).", "one phase's r²SCAN+rVV10 relaxations in our DFT code as a clamped film, with starts and steps from PET-MAD (96 atoms): 713 s on 8 vCPUs (Intel Xeon).", "one route's r²SCAN+rVV10 relaxations and elastic bands in our DFT code, with starts and steps from PET-MAD (96 atoms): 1,481 s on 8 vCPUs (AMD EPYC).", "r²SCAN+rVV10 single points in our DFT code, with a search for lower electronic states and Bader charges (96 atoms): 684 s on 8 vCPUs (Intel Xeon).", "the phases, bands and saddle relaxed again in r²SCAN, in our DFT code, with steps from PET-MAD (96 atoms): 1,221 s on 8 vCPUs (Intel Xeon).", "r²SCAN single points in our DFT code, with a search for lower electronic states (96 atoms): 98 s on 8 vCPUs (AMD EPYC).", "the phases, bands and saddle relaxed again in PBEsol, in our DFT code, with steps from PET-MAD (96 atoms): 1,347 s on 8 vCPUs (Intel Xeon).", "PBEsol single points in our DFT code, with a search for lower electronic states (96 atoms): 132 s on 8 vCPUs (Intel Xeon).", "the phases, bands and saddle relaxed again in LDA, in our DFT code, with steps from PET-MAD (96 atoms): 1,635 s on 8 vCPUs (Intel Xeon).", "LDA single points in our DFT code, with a search for lower electronic states (96 atoms): 96 s on 8 vCPUs (Intel Xeon).", "HSE06 single points in our DFT code, with a search for lower electronic states (96 atoms): 31 s on one H100."]}